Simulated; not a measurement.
{"formula": "LaPt4Ga", "space_group": "Cmmm", "property": "relaxed structure and formation energy", "method": {"name": "r²SCAN", "program": "our DFT code", "known_error": "On alloys and other crystals with few anions or none in our tests, it missed measured formation enthalpies by 0.05 eV per atom and volumes by 1.5% on average. Its competing phases and elements may have used any of our builds. Put on one zero, their energies agreed within 0.13 meV per atom in nine of ten, but about one magnetic run in fifty ended in another state."}, "notes": ["A learned potential took the relaxation's first steps, and DFT finished it. No distortion of lower symmetry was looked for, except any that an order of spins or orbitals brings, so the crystal may be unstable against one.", "The values with spin–orbit coupling rest on a further run, with no atom moved. All the others leave it out. In our tests on six compounds, our DFT code and VASP differed by 0.01 eV per atom on average in the coupling's effect on the formation energy.", "The hull is built from a list of measured and predicted phases of these elements, in the same method. Most of those were relaxed by a learned potential and then loosely by DFT, which in a few left the potential's cell as it was.", "In our tests the cohesive energies of 22 transition metals missed by 0.4 eV per atom on average, and a compound carries its elements' errors in proportion.", "The states at the Fermi level are averaged over about 0.1 eV.", "A label such as Pt1 counts that element's sites, in the structure's order.", "The formation energy is relative to double hcp La, fcc Pt and α-Ga."], "structure": {"cell": {"a": 5.619, "b": 8.907, "c": 4.408}, "sites": [["La", "2a", 0, 0, 0], ["Pt", "4f", 0.25, 0.25, 0.5], ["Pt", "4i", 0, 0.3377, 0], ["Ga", "2c", 0.5, 0, 0.5]], "relaxed_in": "r²SCAN", "before_relaxation": {"source": "a guess, made by putting other elements into another crystal's structure, and relaxing or resizing it with learned potentials", "space_group": "Cmmm", "cell": {"a": 5.667, "b": 8.836, "c": 4.417}, "sites": [["La", "2a", 0, 0, 0], ["Pt", "4f", 0.25, 0.25, 0.5], ["Pt", "4i", 0, 0.3378, 0], ["Ga", "2c", 0.5, 0, 0.5]]}}, "values": {"formation_energy_eV_per_atom": -0.981, "energy_above_hull_meV_per_atom": 0, "cohesive_energy_eV_per_atom": 5.9, "band_gap_eV": 0.0, "states_at_fermi_level_per_eV_per_atom": 0.27, "unenhanced_sommerfeld_coefficient_mJ_per_K2_per_mol_of_atoms": 0.63, "density_g_per_cm3": 14.89, "volume_Å3_per_atom": 18.38, "magnetic_order": "none", "formation_energy_with_spin_orbit_eV_per_atom": -0.946, "band_gap_with_spin_orbit_eV": 0.0, "states_at_fermi_level_with_spin_orbit_per_eV_per_atom": 0.27, "dimensions_of_bonding": 3, "is_polar": false, "nearest_neighbours_Å": {"Pt–Ga": 2.63, "La–Pt": 3.01}, "neighbours": {"La": "14 Pt (2 at 3.01, 4 at 3.16 and 8 at 3.43 Å) and 4 Ga at 3.57 Å", "Pt1": "2 Ga at 2.63 Å, 6 Pt (4 at 2.73 and 2 at 2.81 Å) and 4 La at 3.43 Å [distorted icosahedron]", "Pt2": "2 Ga at 2.64 Å, 7 Pt (4 at 2.73, 1 at 2.89 and 2 at 3.21 Å) and 3 La (1 at 3.01 and 2 at 3.16 Å)", "Ga": "8 Pt (4 at 2.63 and 4 at 2.64 Å) and 4 La at 3.57 Å [icosahedron]"}, "lowest_mixture_of_other_formulas": [{"formula": "La2Pt9Ga", "space_group": "Cmmm", "share_of_atoms": 0.558, "formation_energy_eV_per_atom": -0.907, "structure_is_by_analogy": true}, {"formula": "La3Pt8Ga3", "space_group": "C2/m", "share_of_atoms": 0.271, "formation_energy_eV_per_atom": -1.066, "structure_is_from": "Alexandria"}, {"formula": "LaPt6Ga4", "space_group": "P-6m2", "share_of_atoms": 0.171, "formation_energy_eV_per_atom": -0.872, "structure_is_from": "Alexandria"}], "energy_above_that_mixture_meV_per_atom": -38}, "notes_on_the_results": {"notes": ["Learned potentials relaxed some other structures of this formula and put them higher, and DFT didn't calculate them. The nearest are in space groups P-6m2 and F-43m, and are estimated to lie about 80 and 165 meV per atom higher.", "The relaxed crystal is itself among the listed phases, one built by analogy with a form of CeNi₄Ga.", "No lower state came from starting with parallel spins.", "Its electrons could fill whole bands, but these overlap the next by at least 1.01 eV."]}, "run_times": {"relaxation_and_ground_state": ["The learned potential PET-MAD, first guess at the structure, which DFT may not use (6 atoms): 9 s on 4 vCPUs (Intel Xeon).", "Our DFT code, r²SCAN single point, 5 runs (6 atoms): from 8 s (96 k-points, spin-polarised) to 15 s (768 k-points) on 4 vCPUs (AMD EPYC), summing to 52 s.", "Our DFT code, r²SCAN relaxation (6 atoms, 360 k-points, 5 steps): 17 s on 4 vCPUs (AMD EPYC).", "Our DFT code, r²SCAN single point with band energies (6 atoms, 420 k-points, bands at 332 k-points): 10 s on 16 vCPUs (AMD EPYC).", "Our DFT code, r²SCAN single point with density of states (6 atoms, 216 k-points, 1,728-point k-mesh for the density of states): 17 s on 4 vCPUs (AMD EPYC).", "Our DFT code, r²SCAN+SOC single point with density of states (6 atoms, 216 k-points, 1,728-point k-mesh for the density of states): 21 s on 16 vCPUs (AMD EPYC).", "Together these used 15 vCPU-minutes."]}}